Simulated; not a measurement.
{"formula": "LuAgTe2", "space_group": "P-42_1m", "property": "orbital make-up of the electronic states", "method": {"name": "r²SCAN+rVV10, with Löwdin's projections of the states", "program": "our DFT code", "known_error": "In our tests on 61 crystals, our DFT code and VASP agreed within 0.05 eV on a centre and 1 point on a share nine times in ten, but another choice of orbitals often changes a share by 10 to 60% of itself, and typically moves a centre by 0.1 eV, or by 0.3 for an early metal's d and 0.7 for a metal's p."}, "notes": ["Our DFT code projects the states on free atoms' orbitals, made orthogonal by Löwdin's method, and our own script averages over energy, so counts and shares are approximate.", "A shell's centre is the mean energy of the middle 80% of its filled states, over all its element's atoms, and its marks are the means around their 10% and 90% points. Its count includes its share of the bonds, so a formally empty shell has one too.", "Energies are from the valence-band top, and states are counted down to −12 eV, or −17 for Lu 5d, Te 5s and Te 5p. A shell may have gaps between its marks, so its centre is a mean and needn't be a level. Weight in a distant band can pull a mark far out, and the centre too.", "The shares of the highest filled and the lowest empty state are means over any states that are degenerate with them. Those within 0.3 eV can differ, since a flatter band nearby can outweigh that state.", "The rest of the states lies in shells that aren't named, such as most elements' outer s, or in no orbital, as between the atoms. Most metals' empty p shells aren't projected on, so their neighbours' counts and shares take in part of that weight.", "The d shell of Lu is wide enough to take in part of the neighbours' states, so its weight in the filled states can be too high.", "r²SCAN puts Lu's filled 4f levels too high, so their centre is too shallow.", "These states are calculated without spin–orbit coupling, which would split Lu 4f and Te 5p.", "The remaining notes are on the crystal's structure and ground state.", "r²SCAN+rVV10 puts Cu's and Ag's filled d levels too high, so such a compound's gap is typically 0.6 to 1.1 eV too narrow, and can close."], "structure": {"cell": {"a": 7.024, "c": 4.55}, "sites": [["Ag", "2a", 0, 0, 0], ["Lu", "2c", 0, 0.5, 0.1986], ["Te", "4e", 0.202, 0.702, 0.7099]], "relaxed_in": "r²SCAN+rVV10", "starting_structure": "a calculated one from the Alexandria database"}, "values": {"filled_shells": {"Ag 4d": {"electrons_per_atom": 9.9, "centre_eV": -4.25, "lower_mark_eV": -4.9, "upper_mark_eV": -2.7}, "Lu 5d": {"electrons_per_atom": 2.0, "centre_eV": null, "lower_mark_eV": null, "upper_mark_eV": -1.3}, "Lu 4f": {"electrons_per_atom": 14.0, "centre_eV": -5.57, "lower_mark_eV": -5.6, "upper_mark_eV": -5.5}, "Te 5s": {"electrons_per_atom": 1.7, "centre_eV": -11.29, "lower_mark_eV": -11.8, "upper_mark_eV": -9.3}, "Te 5p": {"electrons_per_atom": 4.6, "centre_eV": -2.81, "lower_mark_eV": -4.9, "upper_mark_eV": -0.9}}, "shares_within_0.3_eV_of_the_valence_band_top_percent": {"Te 5p": 82, "Ag 4d": 11, "Lu 5d": 3, "the rest": 4}, "shares_within_0.3_eV_of_the_conduction_band_bottom_percent": {"Lu 5d": 70, "Te 5p": 3, "Ag 4d": 2, "Te 5s": 1, "the rest": 24}, "shares_of_the_highest_filled_state_percent": {"Te 5p": 84, "Ag 4d": 11, "Lu 5d": 1, "the rest": 3}, "shares_of_the_lowest_empty_state_percent": {"Lu 5d": 64, "Te 5s": 3, "Te 5p": 2, "Ag 4d": 2, "the rest": 30}}, "ground_state": {"method": "r²SCAN+rVV10", "program": "our DFT code", "energy_above_hull_meV_per_atom": 5, "magnetic_order": "none"}, "notes_on_the_results": {"notes": ["Part of Lu 5d lies far down, among the s bands, which pull its lower mark down to −10.6 eV, and can pull its centre too, which comes out at −3.62 eV, so neither is given as a value."]}, "run_times": {"this_property": ["Our DFT code, r²SCAN+rVV10 single point with density of states (8 atoms, 96 k-points, 768-point k-mesh for the density of states): 55 s on 16 vCPUs (Intel Xeon)."]}}